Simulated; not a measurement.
{"material": "amorphous Ti₈₉Ta₁₁ oxide", "family": "optical oxide films and glasses", "design": {"base": "Ti", "second": "Ta", "second_percent": 11, "third": null, "third_percent": 0, "fourth": null, "fourth_percent": 0}, "nominal_atomic_percent": {"O": 67.27, "Ta": 3.6, "Ti": 29.13}, "method": "One cell of this glass, which learned potentials quenched from the melt and DFT then relaxed. One cell's values scatter about the glass's. Springs kept the hot anions from pairing. So fast a quench leaves more disorder than a real glass has, and the composition may really crystallise or unmix. VASP then calculated the cells in r²SCAN+rVV10 at one k-point, without spin. A cell counts as relaxed if no force is over 0.15 eV/Å. A learned potential proposes how the ions follow a strain or a field, and directions in which it slides are pinned. That can leave one cell's modulus a fifth too high. The moduli are Voigt's averages, an upper bound. Neighbours are counted within 1.32 times the cation's usual distance to its three nearest anions, and their means are over the cations. The mean bond length averages each kind of bond's median. The formation energy is from the elements' crystals and molecules, whose runs had their own cutoff and k-meshes, with no correction. The electrons' responses are plain r²SCAN's. The spectrum is of independent electrons on a finer mesh, with the empty bands raised by HSE06's shift. Tauc's line is fitted where α is 30,000 to 200,000 per cm, and no gap is given where it ends well below the cells' lowest transitions. The index is at 633 nm, from ε∞ in a finite field, with that spectrum's dispersion.", "check_against_measurements": {"summary": "Against measurements on dense films and bulk glasses of oxides and oxynitrides, this method's mean error, and its root-mean-square error in a change, were: density 1% low and 5% (45 cases); Young's modulus 18% low and 21% (29 cases); index 1% high and 3% (34 cases); dielectric constant κ 3% low and 37% (76 cases); Tauc gap 13% low and 23% (31 cases, and 1 with no value). Over amorphous materials of all sorts, they were 1% high and 2% for 50 bond lengths, and 1% high and 13% for 53 coordination numbers. No formation energy or thermal conductivity was compared.", "properties": {"density": {"bar": "met", "least_change_taken_as_resolved": "12%"}, "Young's modulus": {"bar": "missed, with an error in a change of 21% (23% among films), against a bar of 11% and 64% for predicting no change", "least_change_taken_as_resolved": "26%"}, "refractive index": {"bar": "missed, with an error in a change of 4.1% among films, against a bar of 3.5% and 19% for predicting no change", "least_change_taken_as_resolved": "7%"}, "dielectric constant κ": {"bar": "missed, with an error in a change of 37% (45% among films), against a bar of 15% and 90% for predicting no change", "least_change_taken_as_resolved": "57%"}, "Tauc gap": {"bar": "missed, with an error in a change of 23%, against a bar of 9% and 39% for predicting no change", "least_change_taken_as_resolved": "26%"}, "mean bond length": {"bar": "missed, with an error in a change of 2.7% among films, against a bar of 2% and 22% for predicting no change", "least_change_taken_as_resolved": "4%"}, "mean coordination number": {"bar": "missed, with an error in a change of 13% (15% among films), against a bar of 10% and 69% for predicting no change", "least_change_taken_as_resolved": "17%"}}}, "atoms_in_the_cell": {"O": 68, "Ta": 4, "Ti": 29}, "density_g_per_cm3": 4.566, "youngs_modulus_gpa": 125.122, "mean_coordination": 5.818, "mean_bond_length_angstrom": 1.946, "formation_energy_ev_per_atom": -3.241, "static_dielectric_constant": 29.568, "refractive_index": 2.409, "tauc_gap_ev": 4.144, "bulk_modulus_gpa": 106.849, "shear_modulus_gpa": 47.945, "electronic_dielectric_constant": 5.451, "hse06_gap_between_levels_at_gamma_ev": 4.206, "failures": [], "structure_from_the_learned_potential": {"cubic_cell_side_angstrom": 10.495, "positions_angstrom": {"O": [[5.519, 0.912, 0.846], [6.535, 8.357, 5.009], [0.468, 2.587, 9.453], [1.81, 7.932, 6.498], [6.601, 8.679, 8.153], [5.925, 3.438, 10.045], [8.108, 2.314, 5.99], [5.311, 5.709, 4.454], [10.13, 4.505, 2.655], [3.426, 7.251, 3.259], [3.971, 7.534, 7.65], [3.371, 2.679, 5.652], [9.047, 3.408, 0.51], [7.575, 3.095, 2.504], [10.264, 9.772, 2.142], [3.333, 0.691, 7.129], [2.402, 9.503, 1.31], [7.748, 4.686, 4.623], [8.271, 2.017, 8.734], [0.363, 0.176, 10.345], [3.379, 5.434, 8.985], [7.839, 9.124, 1.751], [0.175, 1.433, 6.654], [7.905, 5.701, 1.075], [6.84, 0.497, 3.729], [0.899, 3.743, 4.727], [0.786, 1.934, 1.848], [3.257, 4.529, 3.316], [1.325, 1.139, 4.469], [7.91, 5.023, 8.682], [5.567, 4.488, 1.926], [6.138, 3.359, 7.341], [9.158, 1.747, 3.811], [8.408, 10.333, 6.847], [5.41, 8.404, 0.358], [3.26, 0.934, 2.622], [4.007, 6.272, 0.823], [0.37, 5.286, 10.136], [9.267, 9.775, 4.381], [1.014, 6.099, 7.888], [8.156, 7.698, 10.083], [1.368, 9.588, 8.106], [1.392, 9.104, 3.874], [8.75, 1.121, 1.306], [9.683, 4.043, 7.196], [9.214, 7.608, 7.551], [0.742, 6.798, 4.144], [3.139, 1.083, 10.349], [8.697, 7.186, 4.071], [7.067, 6.397, 6.525], [2.58, 3.764, 0.411], [5.655, 0.537, 6.06], [5.747, 0.908, 8.536], [1.447, 5.823, 1.842], [6.281, 6.963, 2.641], [3.769, 9.121, 5.39], [9.884, 7.402, 1.666], [3.66, 9.347, 9.215], [4.911, 9.448, 2.854], [0.161, 8.264, 9.792], [4.026, 2.855, 8.478], [2.361, 7.476, 9.961], [2.614, 5.773, 5.324], [5.563, 3.022, 4.843], [1.808, 3.764, 7.342], [8.476, 10.234, 9.688], [4.366, 4.979, 6.804], [5.773, 6.267, 9.186]], "Ta": [[3.1, 9.364, 7.304], [5.546, 9.77, 4.616], [1.502, 0.301, 2.877], [7.496, 6.871, 8.272]], "Ti": [[7.326, 2.999, 4.408], [7.281, 10.314, 8.232], [9.323, 0.856, 5.67], [9.866, 5.608, 1.153], [7.985, 3.433, 7.655], [1.845, 9.354, 10.052], [9.419, 1.477, 10.085], [6.949, 7.685, 1.055], [7.004, 4.08, 1.013], [9.472, 2.802, 2.227], [7.124, 6.474, 4.676], [5.01, 4.447, 8.524], [2.837, 6.07, 7.2], [2.302, 5.645, 0.291], [4.191, 4.367, 4.952], [1.462, 5.112, 3.673], [1.509, 2.532, 5.893], [0.393, 7.832, 7.935], [4.696, 5.992, 2.584], [8.4, 0.095, 2.912], [9.464, 9.122, 0.414], [10.074, 8.136, 3.444], [4.764, 1.972, 6.759], [4.932, 1.809, 9.852], [2.446, 7.761, 4.59], [1.778, 2.231, 0.231], [4.286, 7.439, 9.65], [0.452, 4.276, 8.367], [4.21, 10.312, 1.469]]}}, "structure_relaxed_by_dft": {"cubic_cell_side_angstrom": 10.519, "positions_angstrom": {"O": [[5.435, 1.072, 1.113], [6.508, 8.286, 4.837], [0.345, 2.708, 9.448], [1.959, 7.795, 6.617], [6.831, 8.824, 8.114], [6.038, 3.375, 10.051], [8.181, 2.119, 5.905], [5.473, 5.681, 4.32], [10.229, 4.397, 2.593], [3.479, 7.291, 3.31], [4.203, 7.694, 7.716], [3.641, 2.672, 5.745], [8.964, 3.333, 0.438], [7.699, 3.342, 2.597], [10.249, 9.801, 2.112], [2.979, 0.71, 7.024], [2.344, 9.547, 1.309], [7.625, 4.427, 5.306], [8.211, 2.161, 8.479], [0.446, 0.456, 10.27], [3.838, 5.532, 9.003], [7.753, 9.237, 1.723], [0.166, 1.53, 6.796], [8.025, 5.672, 0.905], [6.874, 0.592, 3.909], [1.2, 3.552, 4.711], [0.829, 1.921, 1.896], [3.327, 4.561, 3.289], [0.984, 0.893, 4.617], [7.101, 5.056, 8.354], [5.527, 4.58, 1.74], [6.051, 3.053, 7.145], [9.199, 1.671, 3.721], [8.643, 10.272, 6.781], [5.109, 8.86, 0.458], [3.13, 0.809, 2.875], [3.872, 6.513, 0.809], [0.288, 5.498, 10.053], [9.207, 9.628, 4.308], [1.413, 5.88, 7.902], [8.225, 7.969, 10.183], [1.232, 9.431, 8.102], [1.326, 8.966, 3.891], [8.765, 1.067, 1.247], [9.557, 4.36, 7.407], [9.466, 7.213, 8.065], [0.776, 6.64, 4.183], [3.128, 1.151, 10.507], [8.706, 6.929, 4.084], [7.345, 6.769, 6.586], [2.404, 3.819, 0.161], [5.731, 0.356, 6.363], [5.672, 0.837, 8.764], [1.512, 5.759, 1.777], [6.195, 7.067, 2.341], [3.769, 9.128, 5.421], [9.927, 7.332, 1.794], [3.507, 9.501, 9.194], [4.938, 9.555, 2.97], [0.155, 8.488, 10.087], [4.065, 2.833, 8.582], [2.248, 7.465, 9.719], [2.813, 5.775, 5.361], [5.557, 3.043, 4.277], [1.763, 3.491, 7.345], [8.474, 10.444, 9.543], [4.619, 5.015, 6.751], [6.028, 6.895, 9.771]], "Ta": [[3.019, 9.35, 7.31], [5.562, 9.779, 4.722], [1.385, 0.17, 2.937], [7.565, 7.069, 8.436]], "Ti": [[7.267, 2.761, 4.326], [7.337, 0.018, 7.973], [9.579, 0.812, 5.621], [9.907, 5.639, 1.168], [7.915, 3.629, 7.069], [1.697, 9.617, 10.097], [9.242, 1.732, 9.866], [6.681, 7.904, 0.855], [7.051, 4.134, 0.992], [9.512, 2.692, 2.176], [7.184, 6.414, 4.868], [5.259, 4.362, 8.448], [3.174, 6.142, 7.219], [2.282, 5.685, 0.195], [4.296, 4.313, 4.892], [1.483, 4.976, 3.644], [1.719, 2.288, 5.984], [0.662, 7.573, 8.391], [4.685, 6.037, 2.516], [8.369, 0.034, 2.919], [9.279, 9.419, 0.382], [10.069, 8.018, 3.491], [4.668, 1.789, 7.089], [4.949, 1.837, 10.045], [2.446, 7.65, 4.642], [1.658, 2.193, 0.209], [4.235, 7.657, 9.735], [0.503, 4.27, 8.369], [4.172, 10.363, 1.585]]}}, "run_times": ["melt and quench on the learned potential PET-MAD-S 1.6, 5 runs (101 atoms): 3,330 to 7,803 s each on 4 vCPUs (AMD EPYC, Intel Xeon).", "r²SCAN+rVV10 relaxation in VASP, 6 runs (97 to 101 atoms): 778 to 4,799 s each on 16 vCPUs (AMD EPYC, Intel Xeon).", "r²SCAN response to a field in VASP, 4 runs (97 to 101 atoms): 1,308 to 1,742 s each on 16 vCPUs (AMD EPYC, Intel Xeon).", "r²SCAN+rVV10 force constants in VASP, 4 runs (97 to 101 atoms): 912 to 1,273 s each on 16 vCPUs (AMD EPYC, Intel Xeon).", "r²SCAN+rVV10 elastic constants in VASP, 6 runs (97 to 101 atoms): 1,169 to 4,273 s each on 16 vCPUs (AMD EPYC, Intel Xeon).", "HSE06 levels in VASP, 4 runs (97 to 101 atoms): 273 to 363 s each on 16 vCPUs (AMD EPYC).", "r²SCAN optical spectrum in VASP, 4 runs (97 to 101 atoms): 526 to 764 s each on 16 vCPUs (AMD EPYC, Intel Xeon).", "melt and quench on the learned potential PET-MAD-S 1.6 (with VASP's single points, to correct its pressure) (97 atoms): 4,240 s on 4 vCPUs (Intel Xeon)."]}